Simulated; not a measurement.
{"formula": "CsPbCl3", "space_group": "Pm-3m", "property": "the elastic constants, and the bulk, shear and Young's moduli", "method": {"name": "small strains, starting from the crystal as relaxed in PBE", "program": "our DFT code", "run_in": "PBE", "as_run": ["Our DFT code strained the relaxed crystal, in PBE."], "in_general": "The cell is strained slightly along each independent direction, its atoms are relaxed, and the elastic constants are read from the stresses, in the ground state's own method and magnetic order. The moduli are Hill's means for a dense polycrystal at 0 K. They say how a perfect crystal gives at first, and nothing of when it yields or breaks. Our DFT code, VASP or ABINIT gives the forces and stresses, and our own scripts fit the constants to them. Outside our DFT code they also relax the atoms, and they correct VASP's stress for its cutoff."}, "notes": ["Our DFT code strained the relaxed crystal, in PBE."], "caution": "Some of these results are doubtful; see the notes after them.", "structure": {"cell": {"a": 5.735}, "sites": [["Cs", "1a", 0, 0, 0], ["Pb", "1b", 0.5, 0.5, 0.5], ["Cl", "3c", 0, 0.5, 0.5]], "relaxed_in": "PBE", "starting_structure": "a calculated one from the Materials Project"}, "values": {"bulk_modulus_in_GPa": 22, "shear_modulus_in_GPa": 9, "Young's_modulus_in_GPa": 24}, "notes_on_the_results": {"notes": ["Elastic constants in GPa (atoms relaxed under strains of about 1%): C₁₁ = 48.8, C₁₂ = 8.1, C₄₄ = 5.2.", "A polycrystal, by Hill's mean: bulk modulus 21.7 GPa, shear modulus 9.3 GPa, Young's modulus 24.5 GPa, Poisson's ratio 0.31. The crystal is so anisotropic that the mean is only a rough guide, since Reuss's and Voigt's bounds put the shear modulus between 7.4 and 11.2 GPa."]}, "run_times": {"this_calculation": ["Our DFT code, PBE relaxation in a fixed cell for the elastic constants, 2 runs (5 atoms, 5×5×5 k-mesh, 1 step): 3 to 6 s each on 4 vCPUs (Intel Xeon)."]}}